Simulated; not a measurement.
{"formula": "Zr2VAlN", "space_group": "P4/mmm", "property": "optical response and colour of a metal", "method": {"name": "r²SCAN", "program": "dft", "known_error": "In our tests on 21 metals, its reflectance near 633 nm missed the measured one by 4 percentage points in the median, but by 19 to 28 in copper, TiN and AuAl₂, and in an earlier test by 38 in VN."}, "notes": ["The spectrum is that of independent particles, without local fields or spin–orbit coupling. The free electrons' damping isn't calculated, but taken as 0.1 eV. The transitions between bands are smeared by 0.1 eV, and their lifetimes, which would smooth peaks and dips, are left out.", "A reflectance is a flat surface's at normal incidence, and the colour is that of its mirror reflection in daylight. They and ε are means over polarisations. The film is free-standing and has that mean ε, and the sunlight is AM1.5G. The sphere is far smaller than the wavelength, and a value for a range is a mean over photon energy. The dip is the lowest clear local minimum from 390 to 750 nm, and its place is only rough.", "The lowest plasmon is taken as the first energy at which ε₁ rises through zero with an ε₂ under 2, or under 5 if that zero is sharp. The strongest peak of energy loss can lie far higher. Over 8 eV ε₁ often grazes zero, so the plasmon can be many eV wide, and another zero could have counted. Its energy hasn't been tested against measurement."], "values": {"unscreened_plasma_energy_of_free_electrons_eV": 3.54, "least_unscreened_plasma_energy_over_polarisations_eV": 3.1, "polarisation_of_plasmon_and_onset": "along c", "lowest_plasmon_eV": 16.47, "interband_onset_eV": null, "reflectance_percent": {"450 nm": 56, "550 nm": 49, "633 nm": 52, "650 nm": 53}, "permittivity_at_633_nm": {"ε1": 4.8, "ε2": 22}, "dip_in_reflectance": {"wavelength_nm": 530, "reflectance_percent": 48}, "interband_ε2": {"0.5 eV": 25, "0.75 eV": 27, "1 eV": 29, "1.25 eV": 26, "1.5 eV": 22, "2 eV": 21, "3 eV": 18, "5 eV": 9.0}, "colour_CIELAB": {"L*": 76, "a*": 4, "b*": -6, "C*": 7}, "sunlight_absorbed_by_an_opaque_piece_percent": 46, "daylight_through_a_10_nm_film_percent": 22, "width_of_hyperbolic_range_eV": 0.0, "absorption_of_a_small_sphere_in_water_um2_per_um3": {"400 to 700 nm": 11, "700 to 1350 nm": 4.8}, "mean_interband_ε2_from_800_to_2500_nm": 26}, "structure": {"cell": {"a": 4.552, "c": 3.813}, "sites": [["Zr", "2e", 0, 0.5, 0.5], ["V", "1a", 0, 0, 0], ["Al", "1c", 0.5, 0.5, 0], ["N", "1b", 0, 0, 0.5]], "relaxed_in": "r²SCAN", "starting_structure": "a calculated one from the Alexandria database"}, "ground_state": {"method": "r²SCAN", "program": "dft", "energy_above_hull_meV_per_atom": 115, "magnetic_order": "none"}, "notes_on_the_results": {"notes": ["The free electrons' plasma energy is 3.54 eV (3.1 across c and 4.3 along c). The plasmon is given for light polarised along c, where the crystal conducts best. That polarisation's ε₁ first rises through zero at 0.76 eV, but with an ε₂ of 20 that is too damped to count as a plasmon. The lowest zero that is sharp, or has little loss, is the plasmon at 16.47 eV.", "Up to 8 eV, the mean ε₂ of the transitions between bands has local peaks of 29 at 1.0 eV, 24 at 2.7 eV and 7.7 at 6.3 eV. For light polarised along c, the ε₂ of the transitions between bands is already over 1 at 0.3 eV, the lowest energy that is looked at, so no onset is given. A clear window, in which it stays under 1 just above the plasmon, is looked for only where the plasmon lies under 5 eV.", "At 633 nm, depending on the polarisation, it reflects 51% across c and 55% along c, a contrast of 4 points.", "The absorption of a small sphere of it in water has no strong, clear peak between 0.5 and 5 eV, but rises to 59 μm² per μm³ by 5 eV. The sphere's plasmon needs ε₁ near −3.5 and a small ε₂.", "From 5.35 eV to 6.24 eV, ε₁ is negative for one polarisation and positive for another, and that is the widest of several such stretches. But to count as hyperbolic it has to be larger in size than ε₂ in both, and no such range is 0.05 eV wide. Within that stretch it comes nearest at 5.58 eV, where ε is −1.8 + 6.1i across c and 1.9 + 6.5i along c."]}, "run_times": {"this_property": ["r²SCAN single point with independent-particle optics (5 atoms, 768 k-points, 384-point k-mesh for the optics, 65 bands, k·p interpolation between the k-points): 19 s on 4 vCPUs (AMD EPYC)."]}}